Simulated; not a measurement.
{"formula": "Ba3Mg2Cu2Sb4", "space_group": "P-3m1", "property": "Seebeck coefficient against doping and temperature", "of": {"carriers": "electrons"}, "method": {"name": "Boltzmann equation at a constant relaxation time, on HSE06's bands with spin–orbit coupling, as our own script fitted them to its levels and r²SCAN's", "program": "The DFT code and BoltzTraP2 26.3.1", "known_error": "In our tests on 16 doped crystals with gaps under 1 eV in r²SCAN, it missed 66 measured coefficients by 20 μV/K in the median, and nine in ten by under 70. Our checks add no k-points between the lines that a note describes, so a value can occasionally be off by several times what they show, above all where many bands cross near an edge, as in a supercell."}, "notes": ["The undoped values hang on the gap, and the coefficient above all on the assumption that electrons and holes have the same relaxation time. At 300 K they hold only for a perfect crystal, since a real one's defects can outnumber so few carriers.", "Each mass is that of one parabolic band with as many electrons and the same conductivity or Seebeck coefficient. Those are of the electrons alone, and count the undoped crystal's own among them.", "The values without an axis are for grains of all orientations side by side.", "While one sign of carrier conducts, the coefficient depends on how the relaxation time changes with energy, and not on its length. The second set of values has scattering in proportion to the density of states, which in doped crystals missed measurements by more, nearly always falling short, and sometimes had the wrong sign.", "The highest power factor is sought among the dopings of 10¹⁷ to 10²¹ per cm³ that give the coefficient the carriers' own sign, and leave the Fermi level within 0.5 eV of the gap.", "Doping only moves the Fermi level in the static crystal's bands, which is crude at 10²¹ per cm³. Phonon drag and polarons are left out, and whether the crystal can be so doped or so heated isn't calculated.", "The remaining notes are on the crystal's structure and ground state.", "With spin–orbit coupling a gap in r²SCAN+rVV10 is usually too narrow, so it needn't be nearer the real one than the gap without."], "caution": "Some of these results are doubtful; see the notes after them.", "values": {"net_doping_per_cm3": [1e+18, 1e+19, 1e+20, 1e+21], "seebeck_coefficient_microvolt_per_K": {"300 K": [-584, -386, -199, -61], "600 K": [-551, -476, -282, -110], "900 K": [19, -404, -328, -145]}, "seebeck_coefficient_with_scattering_by_density_of_states_microvolt_per_K": {"300 K": [-525, -329, -151, -32], "600 K": [240, -396, -233, -73], "900 K": [316, 206, -254, -104]}, "seebeck_coefficient_by_axis_microvolt_per_K": {"a": {"300 K": [-590, -392, -203, -63], "600 K": [-550, -480, -286, -112], "900 K": [26, -404, -331, -146]}, "c": {"300 K": [-532, -335, -154, -20], "600 K": [-564, -418, -225, -64], "900 K": [-172, -420, -281, -121]}}, "conductivity_over_relaxation_time_1e18_per_ohm_m_s": {"300 K": [0.044, 0.44, 4.3, 39], "600 K": [0.047, 0.41, 4.1, 37], "900 K": [0.29, 0.45, 3.8, 35]}, "conductivity_over_relaxation_time_by_axis_1e18_per_ohm_m_s": {"a": {"300 K": [0.059, 0.59, 5.9, 56], "600 K": [0.066, 0.58, 5.7, 54], "900 K": [0.43, 0.65, 5.4, 51]}, "c": {"300 K": [0.014, 0.14, 1.1, 4.6], "600 K": [0.0092, 0.084, 0.77, 4.2], "900 K": [0.031, 0.067, 0.57, 3.9]}}, "undoped_seebeck_coefficient_microvolt_per_K": {"300 K": 490, "600 K": 192, "900 K": 98}, "undoped_seebeck_coefficient_with_scattering_by_density_of_states_microvolt_per_K": {"300 K": 930, "600 K": 466, "900 K": 307}, "undoped_seebeck_coefficient_by_axis_microvolt_per_K": {"a": {"300 K": 518, "600 K": 203, "900 K": 104}, "c": {"300 K": 24, "600 K": -69, "900 K": -90}}, "undoped_conductivity_over_relaxation_time_1e18_per_ohm_m_s": {"300 K": 4.9e-05, "600 K": 0.031, "900 K": 0.32}, "undoped_conductivity_over_relaxation_time_by_axis_1e18_per_ohm_m_s": {"a": {"300 K": 6.9e-05, "600 K": 0.044, "900 K": 0.46}, "c": {"300 K": 8.4e-06, "600 K": 0.0036, "900 K": 0.03}}, "undoped_carriers_of_each_sign_per_cm3": {"300 K": 250000000000000.0, "600 K": 1.9e+17, "900 K": 2.3e+18}, "fermi_level_above_the_conduction_band_bottom_eV": {"300 K": [-0.11, -0.05, 0.02, 0.17], "600 K": [-0.27, -0.15, -0.03, 0.15], "900 K": [-0.38, -0.28, -0.1, 0.13]}, "conductivity_mass_in_electron_masses": {"300 K": [0.64, 0.64, 0.65, 0.72], "600 K": [0.68, 0.68, 0.69, 0.75], "900 K": [0.74, 0.74, 0.74, 0.8]}, "seebeck_mass_in_electron_masses": {"300 K": [2.0, 2.0, 2.0, 2.1], "600 K": [2.0, 2.0, 2.0, 2.0], "900 K": [2.0, 2.0, 2.0, 1.9]}, "highest_power_factor_over_relaxation_time_1e10_W_per_m_K2_s": {"300 K": 19, "600 K": 48, "900 K": 74}, "doping_at_that_power_factor_per_cm3": {"300 K": 2e+20, "600 K": 6e+20, "900 K": 8e+20}, "seebeck_coefficient_at_that_power_factor_microvolt_per_K": {"300 K": -136, "600 K": -148, "900 K": -162}, "gap_of_these_bands_eV": 0.56}, "structure": {"cell": {"a": 4.66, "c": 17.629}, "sites": [["Ba", "1a", 0, 0, 0], ["Ba", "2c", 0, 0, 0.2658], ["Mg", "2d", "1/3", "2/3", 0.4435], ["Cu", "2d", "1/3", "2/3", 0.8667], ["Sb", "2d", "1/3", "2/3", 0.1328], ["Sb", "2d", "1/3", "2/3", 0.6082]], "relaxed_in": "r²SCAN+rVV10", "starting_structure": "a calculated one, made by putting other elements into a structure from the Materials Project or the Crystallography Open Database and relaxing it with the learned potential PET-OMat"}, "ground_state": {"method": "r²SCAN+rVV10", "program": "dft", "energy_above_hull_meV_per_atom": 8, "magnetic_order": "none"}, "notes_on_the_results": {"notes": ["The bands are r²SCAN's, corrected by a fit to HSE06's own levels at 34 k-points. Near the edges the fit misses a point that is left out of it by about 5 meV, on average.", "The bands have a gap of 0.56 eV, against a gap of 0.28 eV in r²SCAN with spin–orbit coupling. HSE06 was made self-consistent on a thin k-mesh, which can widen a narrow gap by about 0.05 eV.", "The sums count the calculated bands' states within 1.2 eV of the band edges, with BoltzTraP2's limit on the Fermi function's argument (fd._FD_XMAX) set to 60. For the second set, our script finds the mean squared velocity at each energy in bins of 0.005 meV, on up to eight randomly shifted k-meshes.", "BoltzTraP2 interpolated the bands from 1,076 k-points that symmetry leaves distinct, and misses further points near the edges by about 1 meV. The crystal's lattice planes lie up to 17.6 Å apart, so each k-point near a band edge was put on a line of 16 across the zone, at right angles to those planes. As a check, the sums were repeated with lines of half as many, and with a Fourier series that is smoother from one line to the next, each time with other random shifts. That changes the given tables of Seebeck coefficients and conductivities by 5% or less, with a coefficient's size taken as at least 86 μV/K and at most 500.", "The undoped crystal's own electrons and holes change the coefficient by 10 μV/K or more up to 10¹⁸ per cm³ at 600 K and up to 10¹⁹ at 900 K, and the second set's often at heavier doping and lower temperature too. Those values, of which some even have their sign reversed, hang on the gap, and on giving electrons and holes the same relaxation time.", "The remaining notes are on the crystal's structure and ground state.", "In r²SCAN+rVV10, a gap as narrow as this crystal's is often half the real one, or less."]}, "run_times": {"this_property": ["r²SCAN single point, 2 runs (11 atoms): 7 s (36 k-points) and 17 s (144 k-points) on 4 vCPUs (AMD EPYC).", "r²SCAN single point with band energies (11 atoms, 98 k-points, bands at 73 k-points): 12 s on 16 vCPUs (AMD EPYC).", "r²SCAN single point with band energies (11 atoms, 98 k-points, bands at 30 k-points): 20 s on 4 vCPUs (AMD EPYC).", "r²SCAN+SOC single point with band energies, 7 runs (11 atoms, 98 k-points): from 19 s (bands at 8 k-points) to 74 s (bands at 94 k-points) on 16 vCPUs (Intel Xeon), summing to 4.4 min.", "Gaussian-process model of a hybrid's correction to the bands, 3 runs: 1 to 2 s each on 4 vCPUs (AMD EPYC), summing to 4 s.", "HSE06+SOC single point with band energies, 3 runs (11 atoms, 16 k-points, light settings): from 2.0 min (bands at 9 k-points) to 3.4 min (bands at 12 k-points) on 32 vCPUs (Intel Xeon), summing to 8.3 min.", "r²SCAN+SOC single point with band energies, 9 runs (11 atoms, 98 k-points): from 43 s to 4.5 min (both of those: bands at 101 k-points) on 16 vCPUs (Intel Xeon), summing to 18 min.", "BoltzTraP2, band interpolation and Boltzmann transport, 3 runs (11 atoms, 9 bands): from 19 s (544 irreducible k-points) to 39 s (1,076 irreducible k-points) on 4 vCPUs (AMD EPYC), summing to 86 s.", "Together these used 11 vCPU-hours."]}}